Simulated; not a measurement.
{"formula": "SrCrTeO6", "space_group": "P312", "property": "altermagnetism and spin splitting", "method": {"name": "r²SCAN", "program": "dft", "known_error": "Its classing of a given order agreed with a second analysis for all 137 antiferromagnets in our tests, so it is as sure as the calculated order and structure."}, "notes": ["These values belong to the calculated collinear order, which may well not be the real one, and another order would have others.", "The values leave out spin–orbit coupling.", "The remaining notes are on the crystal's structure and ground state.", "r²SCAN can choose the wrong magnetic order, or give one to a crystal that really has none."], "caution": "The crystal's structure or ground state is in some doubt; see the notes after the results.", "values": {"is_altermagnet": false, "largest_spin_moment_within_a_sphere_μB": 1.63}, "structure": {"cell": {"a": 5.118, "c": 5.395}, "sites": [["Sr", "1a", 0, 0, 0], ["Cr", "1d", "1/3", "2/3", 0.5], ["Te", "1f", "2/3", "1/3", 0.5], ["O", "6l", 0.002, 0.3846, 0.7002]], "relaxed_in": "r²SCAN", "starting_structure": "a calculated one, made by putting other elements into a structure from the Materials Project or the Crystallography Open Database and relaxing it with the learned potential PET-OMat"}, "ground_state": {"method": "r²SCAN", "program": "dft", "energy_above_hull_meV_per_atom": 13, "magnetic_order": "antiferromagnetic"}, "notes_on_the_results": {"notes": ["In the calculated order, spins are opposed in 2/3 of the Cr–Cr pairs at 5.12 Å and in half at 5.39 Å. The real crystal's pattern can be another.", "It isn't an altermagnet, since a translation takes one spin's atoms to the other's, which makes the two spins' bands the same at every k-point. None of the orders that were searched is one.", "The remaining notes are on the crystal's structure and ground state.", "In its magnetic order, a distortion strains the crystal by up to 1.2% and shifts atoms by up to 0.08 Å, which is averaged out in the structure that is given.", "Without a U, the gap in r²SCAN of a compound with moments on an open d shell can be several times too narrow."]}}